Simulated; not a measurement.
{"formula": "SnP2Se6", "space_group": "R3", "property": "Raman spectrum", "method": {"name": "harmonic modes at Γ, from force constants by displacements in r²SCAN+rVV10, and Born charges and Raman tensors by perturbation theory in r²SCAN, with Placzek's formula for a powder's areas at 532 nm and 300 K, off resonance", "program": "The DFT code, with our own scripts for the modes, their symmetries and their areas", "known_error": "In our tests on 40 insulators, half of 110 measured Raman lines were met within 1.4%, and nine in ten within 7%; the line of largest area was the one that is measured strongest in 8 of 10 crystals (whose spectra we took from memory), and no efficiency was set against a measured one."}, "notes": ["Strongest means of largest area. Widths aren't calculated, and a narrow line may stand taller.", "Only a few kinds of bond are examined in naming a mode's motion, so it may also stretch others.", "Polar modes are given at their transverse frequencies, with only the Raman area that is scattered within about 15 cm⁻¹ of those. Their longitudinal and oblique waves scatter at other frequencies, and are left out of the lines, the total and the shares.", "Stability away from Γ wasn't calculated.", "The values leave out spin–orbit coupling."], "caution": "Some of these results are doubtful; see the notes after them.", "structure": {"cell": {"a": 6.359, "c": 20.079}, "sites": [["Sn", "3a", 0, 0, 0], ["P", "3a", 0, 0, 0.2758], ["P", "3a", 0, 0, 0.3876], ["Se", "9b", 0.0018, 0.6614, 0.5796], ["Se", "9b", 0.0036, 0.3362, 0.0852]], "relaxed_in": "r²SCAN+rVV10", "starting_structure": "a calculated one, made by putting other elements into a structure from the Materials Project or the Crystallography Open Database and relaxing it with the learned potential PET-OMat"}, "values": {"lines_allowed_by_symmetry": 16, "strongest_line_cm-1": 154, "strongest_line_percent_of_area": 53, "strongest_line_efficiency_1e-9_per_cm_per_sr": 19000, "total_efficiency_1e-9_per_cm_per_sr": 35000, "lines": [{"frequency_cm-1": 60, "symmetry": "E", "area_percent_of_strongest": 4, "kinetic_energy_and_motion": "Se 97%; turns P₂Se₆ groups"}, {"frequency_cm-1": 65, "symmetry": "A", "area_percent_of_strongest": "<1", "kinetic_energy_and_motion": "Se 84%, Sn 15%; turns P₂Se₆ groups"}, {"frequency_cm-1": 81, "symmetry": "A", "area_percent_of_strongest": 47, "kinetic_energy_and_motion": "Se 100%; bends P₂Se₆ groups"}, {"frequency_cm-1": 83, "symmetry": "E", "area_percent_of_strongest": "<1", "kinetic_energy_and_motion": "Se 85%; bends P₂Se₆ groups"}, {"frequency_cm-1": 121, "symmetry": "E", "area_percent_of_strongest": 5, "kinetic_energy_and_motion": "Se 53%, Sn 39%"}, {"frequency_cm-1": 126, "symmetry": "E", "area_percent_of_strongest": 3, "kinetic_energy_and_motion": "Se 90%; bends P₂Se₆ groups"}, {"frequency_cm-1": 126, "symmetry": "A", "area_percent_of_strongest": "<1", "kinetic_energy_and_motion": "Se 40%, P 31%, Sn 29%"}, {"frequency_cm-1": 154, "symmetry": "A", "area_percent_of_strongest": 100, "kinetic_energy_and_motion": "Se 99%; bends P₂Se₆ groups"}, {"frequency_cm-1": 165, "symmetry": "E", "area_percent_of_strongest": 5, "kinetic_energy_and_motion": "Se 93%; bends P₂Se₆ groups"}, {"frequency_cm-1": 176, "symmetry": "E", "area_percent_of_strongest": 3, "kinetic_energy_and_motion": "Se 74%, Sn 24%; bends P₂Se₆ groups"}, {"frequency_cm-1": 212, "symmetry": "A", "area_percent_of_strongest": "<1", "kinetic_energy_and_motion": "Se 67%, Sn 32%; stretches Sn–Se"}, {"frequency_cm-1": 218, "symmetry": "A", "area_percent_of_strongest": 15, "kinetic_energy_and_motion": "Se 96%; stretches P–P"}, {"frequency_cm-1": 314, "symmetry": "A", "area_percent_of_strongest": "<1", "kinetic_energy_and_motion": "P 57%, Se 38%; stretches P–Se symmetrically"}, {"frequency_cm-1": 432, "symmetry": "E", "area_percent_of_strongest": "<1", "kinetic_energy_and_motion": "P 80%, Se 20%; stretches P–Se antisymmetrically"}, {"frequency_cm-1": 444, "symmetry": "E", "area_percent_of_strongest": "<1", "kinetic_energy_and_motion": "P 84%, Se 16%; stretches P–Se antisymmetrically"}, {"frequency_cm-1": 465, "symmetry": "A", "area_percent_of_strongest": 3, "kinetic_energy_and_motion": "P 95%; stretches P–Se symmetrically"}], "optical_modes_by_where_symmetry_allows_them": {"Raman and infrared": "8A + 8E"}, "mean_electronic_permittivity": 8.24}, "ground_state": {"method": "r²SCAN+rVV10", "program": "dft", "energy_above_hull_meV_per_atom": 0, "magnetic_order": "none"}, "notes_on_the_results": {"notes": ["In the vibration at 154 cm⁻¹, with the largest move of an atom taken as 0.1 Å, the first-order changes of length include +0.06 Å for P–P (2.24 Å long) and +0.09 Å for Sn–Se (2.73 Å long).", "For the three strongest lines, the sites with at least 15% of the kinetic energy are: Se2 (51%) and Se1 (48%) in the A line at 154 cm⁻¹; Se2 (64%) and Se1 (35%) in the A line at 81 cm⁻¹; Se1 (48%) and Se2 (48%) in the A line at 218 cm⁻¹. An element's sites are numbered in the structure's order.", "With a least direct gap of only 1.13 eV in r²SCAN+rVV10, the Raman strengths are rough, and in our test a gap of 1.2 eV gave ZnO the wrong strongest line. They grow fast as a gap narrows, so any error in the gap shows in them, and a laser of 2.33 eV that is near the real gap, or above it, gives other strengths, by resonance.", "The remaining notes are on the crystal's structure and ground state.", "At its size, the gap in r²SCAN+rVV10 is typically 20 to 40% too narrow, by our tests, and can be under half the real one."]}, "run_times": {"this_property": ["r²SCAN+rVV10 finite-difference Γ-point phonons with their ground state (9 atoms, 100 k-points): 71 s on 16 vCPUs (AMD EPYC).", "r²SCAN DFPT permittivity and Born charges with their ground state (9 atoms, 100 k-points, further k-points of its own for the field's response): 49 s on 16 vCPUs (AMD EPYC).", "r²SCAN DFPT Raman tensors and χ⁽²⁾ with their ground state (9 atoms, 4×4×4 k-mesh, 6×6×6 k-mesh for the density and further k-points of its own for the field's response): 13 min on 16 vCPUs (AMD EPYC).", "Together these used 4.0 vCPU-hours."]}}